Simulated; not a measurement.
{"formula": "Sc5IrGa2", "space_group": "I4/mcm", "property": "electric field gradients and quadrupole couplings", "method": {"name": "r²SCAN", "program": "dft", "known_error": "These runs use's own PAW data, which differ from the ground state's."}, "notes": ["The gradients are for atoms at rest. Vzz is the tensor's principal value of largest size. A coupling is the size of eQVzz/h, for the isotope's tabulated quadrupole moment Q (Stone, IAEA, INDC(NDS)-0833, 2021). A site's number counts its element's sites in the structure's order.", "Spin–orbit coupling is left out, which can move the gradients at and beside Ir. In our tests it moved some heavy elements' by next to nothing, and Bi's in Bi₂Se₃ by over half."], "caution": "Some of these results are doubtful; see the notes after them.", "structure": {"cell": {"a": 6.914, "c": 13.486}, "sites": [["Sc", "4c", 0, 0, 0], ["Sc", "16l", 0.1763, 0.6763, 0.1495], ["Ir", "4a", 0, 0, 0.25], ["Ga", "8h", 0.3757, 0.8757, 0]], "relaxed_in": "r²SCAN", "starting_structure": "a calculated one from the Alexandria database"}, "values": {"sites": {"Sc1": {"Vzz_1e21_V_per_m2": 4.38, "asymmetry": 0.0, "isotope": "45Sc", "quadrupole_coupling_size_MHz": 23.3, "highest_NQR_line_MHz": 4.99}, "Sc2": {"Vzz_1e21_V_per_m2": 2.03, "asymmetry": 0.88, "isotope": "45Sc", "quadrupole_coupling_size_MHz": 10.8, "highest_NQR_line_MHz": 2.13}, "Ir": {"Vzz_1e21_V_per_m2": -7.52, "asymmetry": 0.0, "Vzz_axis": "along c", "isotope": "191Ir", "quadrupole_coupling_size_MHz": 148, "highest_NQR_line_MHz": 74.2}, "Ga": {"Vzz_1e21_V_per_m2": -3.71, "asymmetry": 0.24, "isotope": "69Ga", "quadrupole_coupling_size_MHz": 15.3, "highest_NQR_line_MHz": 7.75}}}, "ground_state": {"method": "r²SCAN", "program": "dft", "energy_above_hull_meV_per_atom": 78, "magnetic_order": "none"}, "notes_on_the_results": {"notes": ["By Löwdin's projections in the DFT code, Ir's d orbitals hold 8.17 electrons, and dxy + dx²−y² − (dxz + dyz)/2 − dz² is −0.04, with z along the axis of Vzz. These counts move charge from anions to cations, so they compare only between sites with like neighbours, and to about 0.03 electron. A positive imbalance makes Vzz more positive, but uneven p orbitals, which aren't counted, often outweigh it.", "The gradient at Ir is less sure than the known error says.", "At Sc1, Sc2 and Ga, a coarser mesh of k-points may change the gradient by up to a quarter, or by 0.04 × 10²¹ V/m² where it is small.", "Where the asymmetry is near 1, Vzz's sign and axis say little."]}, "run_times": {"this_property": ["r²SCAN single point with electric field gradients (16 atoms, 600 k-points): 1.9 min on 4 vCPUs (Intel Xeon).", "r²SCAN single point with electric field gradients on a coarser k-mesh as a check (16 atoms, 245 k-points): 68 s on 4 vCPUs (Intel Xeon).", "r²SCAN single point (16 atoms, 245 k-points): 60 s on 4 vCPUs (Intel Xeon).", "Together these used 16 vCPU-minutes."]}}